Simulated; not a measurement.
{"formula": "CaHfO3", "space_group": "P4mm", "property": "spin–orbit splittings at the band edges", "method": {"name": "r²SCAN with spin–orbit coupling", "program": "dft", "known_error": "In our tests on 11 semiconductors with no atom heavier than tellurium, r²SCAN's split-off energies were typically 5% under the measured ones (in Carrier and Wei, arXiv:cond-mat/0403409), while its gaps are usually too narrow, and its spin splittings have had only one test against measurement (Sakano et al., arXiv:1205.3005)."}, "notes": ["The bands, and so the gap, were made self-consistent with spin–orbit coupling, with no atom moved.", "The remaining notes are on the crystal's structure and ground state.", "The gap in r²SCAN is typically 20 to 30% too narrow, by our tests."], "caution": "The crystal's structure or ground state is in some doubt; see the notes after the results.", "structure": {"cell": {"a": 4.041, "c": 4.233}, "sites": [["Ca", "1a", 0, 0, 0], ["Hf", "1b", 0.5, 0.5, 0.6009], ["O", "1b", 0.5, 0.5, 0.136], ["O", "2c", 0.5, 0, 0.6801]], "relaxed_in": "r²SCAN", "starting_structure": "a guess, made by putting other elements into a known structure and scaling its cell"}, "values": {"r²SCAN_gap_without_the_coupling_eV": 4.33, "r²SCAN_gap_with_the_coupling_eV": 4.33, "valence_top_at": "R", "conduction_bottom_at": "Γ", "valence_spin_splitting_meV": 0, "valence_spin_splitting_coefficient_α_eV_Å": "under 0.05", "conduction_spin_splitting_meV": 0, "conduction_spin_splitting_coefficient_α_eV_Å": 0.09}, "ground_state": {"method": "r²SCAN", "program": "dft", "energy_above_hull_meV_per_atom": 131, "magnetic_order": "none"}, "notes_on_the_results": {"notes": ["Without the coupling, neither edge is a threefold level that lies clear of the other bands, so no split-off energy is given.", "Spins at the valence edge: the band's two branches lie within 1 meV of each other. Near R they have no splitting that is linear in k, or one with a coefficient under 0.05 eV Å. The fit gives about 0.019, which is too small to be resolved here.", "Spins at the conduction edge: the band's two branches lie within 1 meV of each other. Near Γ they part by 2αk, with a linear coefficient α of 0.09 eV Å across [0 0 1] and next to nothing along it. The spins circle round the point at right angles to k, in Rashba's pattern. Their component along any one axis makes up at most 50% of their squared length, with each direction of k weighted by its splitting squared. Rashba's pattern makes up 100% of the spins' squared length, with the same weights.", "The remaining notes are on the crystal's structure and ground state.", "The crystal's relaxation moved far from the starting structure.", "The crystal lies 131 meV per atom above another structure of this formula, one from the Materials Project in space group Pnma."]}, "run_times": {"this_property": ["r²SCAN+SOC single point with band energies (5 atoms, 128 k-points, with a search for the band edges over many further k-points): 11 s on 16 vCPUs (AMD EPYC)."]}}